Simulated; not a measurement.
{"formula": "Rb3Pu2HfS6", "space_group": "C2/m", "property": "electric field gradients and quadrupole couplings", "method": {"name": "r²SCAN+rVV10", "program": "dft", "known_error": "In our tests on 74 crystals, none a known magnet or with a U, 83 quadrupole couplings lay typically 10% from the measured ones, but small ones can be far off, and in four salts with nearly degenerate d orbitals Fe's Mössbauer splittings were mostly 1.6 to 3 times too large."}, "notes": ["The gradients are for atoms at rest. Vzz is the tensor's principal value of largest size. A coupling is the size of eQVzz/h, for the isotope's tabulated quadrupole moment Q (Stone, IAEA, INDC(NDS)-0833, 2021). A site's number counts its element's sites in the structure's order.", "Spin–orbit coupling is left out, which can move the gradients at and beside Pu and Hf. In our tests it moved some heavy elements' by next to nothing, and Bi's in Bi₂Se₃ by over half.", "The gradients are those of the magnetic state, whose order, uneven filling of the orbitals or slight distortion can give a site a gradient or an asymmetry that the structure's symmetry forbids. Where it makes a site's atoms differ, the largest is given. An NQR line leaves out the hyperfine field of that order, which would split it.", "The remaining notes are on the crystal's structure and ground state.", "A partly filled 5f shell has several states in r²SCAN, and a calculation can end in one that is up to 0.1 eV per atom above the lowest, with another gap and another ranking of the magnetic orders. In our tests, r²SCAN's volumes for metals with moments on plutonium ran from 6% too small to 10% too large.", "The ground state's moments on plutonium are the spins alone, without the orbital moments that spin–orbit coupling brings. The real moments on plutonium, and their order, may be quite different, and in many such metals they vanish.", "DFT can miss strong correlation in the 5f bands of plutonium, so the real states at the Fermi level may be quite different.", "r²SCAN+rVV10 can give a metal moments that are too large, or that the real one lacks, and can choose the wrong order."], "caution": "Some of these results are doubtful; see the notes after them.", "values": {"sites": {"Rb1": {"Vzz_1e21_V_per_m2": -7.58, "asymmetry": 0.11, "Vzz_axis": "at 38° to its shortest bond (to S)", "isotope": "87Rb", "quadrupole_coupling_size_MHz": 24.5, "highest_NQR_line_MHz": 12.3}, "Rb2": {"Vzz_1e21_V_per_m2": -7.05, "asymmetry": 0.04, "Vzz_axis": "at 36° to its shortest bond (to S)", "isotope": "87Rb", "quadrupole_coupling_size_MHz": 22.7, "highest_NQR_line_MHz": 11.4}, "Pu": {"Vzz_1e21_V_per_m2": null}, "Hf": {"Vzz_1e21_V_per_m2": -1.2, "asymmetry": 0.92, "isotope": "177Hf", "quadrupole_coupling_size_MHz": 97.7, "highest_NQR_line_MHz": 19.0}, "S1": {"Vzz_1e21_V_per_m2": 2.48, "asymmetry": 0.28, "isotope": "33S", "quadrupole_coupling_size_MHz": 4.16, "highest_NQR_line_MHz": 2.11}, "S2": {"Vzz_1e21_V_per_m2": 2.1, "asymmetry": 0.06, "isotope": "33S", "quadrupole_coupling_size_MHz": 3.52, "highest_NQR_line_MHz": 1.76}}}, "structure": {"cell": {"a": 6.959, "b": 12.165, "c": 7.929, "beta": 107.25}, "sites": [["Rb", "2a", 0, 0, 0], ["Rb", "4g", 0, 0.3282, 0], ["Pu", "4h", 0, 0.166, 0.5], ["Hf", "2d", 0, 0.5, 0.5], ["S", "4i", 0.2554, 0, 0.6943], ["S", "8j", 0.2177, 0.3462, 0.6917]], "relaxed_in": "r²SCAN+rVV10", "starting_structure": "a calculated one from the Alexandria database"}, "ground_state": {"method": "r²SCAN+rVV10", "program": "dft", "energy_above_hull_meV_per_atom": 17, "magnetic_order": "ferromagnetic", "kind_of_order_is_decided_in_this_method": false}, "notes_on_the_results": {"notes": ["In 10²¹ V/m², Vzz comes out as +16.7 (asymmetry 0.11) at Pu. That isn't given as a value, since the f shell may be partly filled, and this calculation can't be relied on for which of its orbitals are filled.", "At Hf, S1 and S2, a coarser mesh of k-points may change the gradient by up to a quarter, or by 0.04 × 10²¹ V/m² where it is small.", "Where the asymmetry is near 1, Vzz's sign and axis say little.", "The remaining notes are on the crystal's structure and ground state.", "The magnetic order is undecided, since the lowest states are too close to rank with confidence."]}, "run_times": {"this_property": ["r²SCAN+rVV10 single point with electric field gradients, 2 runs (12 atoms, spin-polarised): 59 s (294 k-points) and 2.1 min (648 k-points) on 16 vCPUs (AMD EPYC)."]}}